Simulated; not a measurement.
{"material": "ZrIr₂ on AlGaN₂(0001)", "family": "contacts to nitride semiconductors", "design": {"semiconductor": "AlGaN2", "face": "(0001)", "contact": "ZrIr2"}, "name": "ZrIr₂ on AlGaN₂(0001)", "semiconductor": "AlGaN2", "semiconductor_face": "(0001)", "contact": "ZrIr2", "contact_structure": "relaxed from COD 1522490", "contact_space_group": "Fd-3m", "spin": "none, so any magnetic order is left out", "terminating_element": null, "segregated_element": null, "method": "Periodic cells of alternating semiconductor and contact, each with two interfaces and its own orientation of the contact, which takes the strain. The learned potential PET-MAD chose each cell's endings and arrangement. Our DFT code then relaxed all but the semiconductor's middle in r²SCAN (PAW, 480 eV). A barrier joins r²SCAN's Fermi level to the bulk's HSE06 band edges through the electrostatic potential in that middle, with spin–orbit coupling in the valence edge. It is the named face's, and the interface energy is the mean of that face's and the opposite one's. The interface energy is against the bulk semiconductor and the strained contact, whose strain energy is the learned potential's, at the chemical potentials given, which are in the middle of any range that is left free, and against the pure element for any added atoms. That with no reservoir has each cell at the potentials that favour it least, of those that the two crystals allow with the difference between the two mixed elements held as given. A relaxation has settled once its forces are under 0.12 eV/Å and the next step promises under 0.03 eV, or once they are under 0.35 eV/Å and two steps have gained under 0.03 eV.", "check_against_measurements": {"summary": "This method failed its comparison with measurements on such contacts. Against published electron barriers of 13 contacts on GaN and AlN, it was 1.16 eV off (root mean square), though studies of n-type and p-type layers differ by more than that among themselves. Within one study, the difference between two contacts was 1.00 eV off, which is worse than the 0.42 eV of predicting none. AlGaN₂, BN, most compounds and interface energies are unchecked. That comparison came before the search was made to favour stoichiometric faces, and a rerun of most of its cases was still worse than predicting none. The calculated gaps of GaN and AlN are 3.15 and 5.61 eV, against a measured 3.43 (Liu et al., MRS Proceedings) and 6.02 (Physical Review B 82, 075208, 2010). So these values are this method's, and aren't known to be a real contact's.", "properties": {}}, "notes": ["with one cell, the barrier is that of the arrangement found, and another search could give a different one", "across this face the ordered alloy is a stack of pure planes, and each face is tried with only three of its four endings, so which parent compound's layer the contact meets, and a surplus of up to a plane, needn't be a preference", "on this polar face the barrier is rough, as the potential's slope in the semiconductor's middle is followed in a straight line to the face", "every interface is clean and at 0 K; the search lets the outer 3 to 4 Å of each crystal mix, which for a reactive metal can take up most or all of the contact, as that may be only 11 Å thick", "the search is short and can miss the lowest arrangement, and the barriers have no image lowering or band bending", "the k-mesh is shifted to leave out the zone's centre, so states at a band's very edge aren't sampled; a negative barrier means that the Fermi level lies in the band, and its size is rough", "VASP supplied the band edges' small steps from the k-mesh to the true extrema, and the spin–orbit shift", "the two mixed elements' chemical potentials differ as the energies of formation of AlN and GaN do, or as nearly as the contact allows", "in choosing the cells, any more or less N than a stoichiometric face has was priced at whichever end of the semiconductor's range of chemical potentials favours it least", "AlGaN₂ is an ordered crystal, which stands for the alloy with equal parts", "the search could add or remove outer atoms, so the element that meets the contact needn't be the one that usually ends this face"], "electron_barrier_eV": 1.0, "hole_barrier_eV": 3.19, "hse06_band_gap_eV": 4.18, "interface_energy_J_per_m2": 1.34, "interface_energy_with_no_reservoir_J_per_m2": 1.69, "values_are": "means over the cells", "cells_without_a_result": 0, "barrier_standard_error_eV": 0.27, "barrier_standard_error_is": "from the 0.27 eV by which such a contact's cells usually scatter", "chemical_potentials_against_the_elements_eV": {"Al": -2.6, "Ga": -0.65, "N": -0.65, "Zr": -1.12, "Ir": -0.56}, "cells": [{"contact_face": "(111)", "contact_strains_percent": [4.3, 4.3], "area_angstrom2": 25.7, "formula": "Al12Ga14Ir12N26Zr7", "electron_barrier_eV": 1.0, "hole_barrier_eV": 3.19, "interface_energy_J_per_m2": 1.34, "rough_electron_barrier_at_the_opposite_face_eV": 1.77, "k_mesh": [6, 6, 1], "largest_force_eV_per_angstrom": 0.106, "relaxation_settled": true, "thickest_mixed_layer_angstrom": 0.0, "contact_atoms": 19, "contact_atoms_over_3.6_angstrom_from_the_semiconductors": 12, "structure_from_the_learned_potential": {"lattice_angstrom": [[0.0, 5.448, 0.0], [-4.718, -2.724, 0.0], [1.612, -1.121, 35.716]], "species": ["Ir", "Ir", "Ir", "Zr", "Ir", "Zr", "N", "N", "N", "Ga", "Ga", "Ga", "N", "N", "N", "Al", "Al", "Al", "N", "N", "N", "Ga", "Ga", "Ga", "N", "N", "N", "Al", "Al", "Al", "N", "N", "N", "Ga", "Ga", "Ga", "N", "N", "N", "Al", "Al", "Al", "N", "N", "N", "Ga", "Ga", "Ga", "Al", "N", "N", "N", "Al", "Al", "N", "N", "Ga", "Ga", "Zr", "Ir", "Ir", "Ir", "Zr", "Ir", "Zr", "Ir", "Ir", "Ir", "Zr", "Ir", "Zr"], "cartesian_positions_angstrom": [[-1.02, 1.518, -14.854], [-1.348, 4.235, -14.71], [-3.475, 2.618, -14.358], [-3.623, 0.061, -12.961], [-1.509, 2.727, -12.508], [-0.55, 0.088, -12.428], [-3.132, 0.001, -10.703], [-1.574, 2.724, -10.456], [-0.012, -0.006, -10.403], [-3.144, 1.777, -9.882], [-4.684, -0.88, -9.85], [-1.629, -0.915, -9.811], [-3.14, 1.799, -7.917], [-4.704, -0.894, -7.903], [-1.592, -0.906, -7.884], [-4.712, 2.723, -7.336], [-1.576, 2.717, -7.316], [-3.149, 0.007, -7.286], [-3.147, 0.002, -5.413], [-0.001, 0.001, -5.445], [-1.574, 2.722, -5.433], [-4.721, -0.911, -4.756], [-1.569, 4.54, -4.759], [-3.149, 1.821, -4.755], [-4.718, -0.908, -2.798], [-1.573, 4.54, -2.798], [-3.145, 1.816, -2.798], [-3.145, 0.0, -2.226], [0.0, 0.0, -2.226], [-1.573, 2.724, -2.226], [-3.145, 0.0, -0.334], [0.0, 0.0, -0.334], [-1.573, 2.724, -0.334], [-4.718, -0.908, 0.334], [-1.573, 4.54, 0.334], [-3.145, 1.816, 0.334], [-4.718, -0.908, 2.3], [-1.573, 4.54, 2.3], [-3.145, 1.816, 2.3], [-3.145, 0.0, 2.872], [0.0, 0.0, 2.872], [-1.573, 2.724, 2.872], [-3.146, -0.001, 4.769], [-0.003, 0.001, 4.77], [-1.573, 2.726, 4.855], [-4.68, -0.929, 5.408], [-1.574, 4.586, 5.411], [-3.185, 1.794, 5.402], [-1.574, 2.722, 7.51], [-3.161, 1.805, 7.402], [-4.702, -0.918, 7.416], [-1.573, -0.889, 7.424], [-3.151, 0.009, 8.049], [-4.707, 2.722, 8.049], [-4.697, 2.703, 9.892], [-3.175, 0.014, 9.896], [-1.65, -0.766, 10.757], [-4.678, -1.058, 10.834], [-3.499, 1.584, 11.345], [-1.162, 3.064, 12.488], [-1.168, 0.382, 13.014], [-3.501, -1.056, 13.118], [-3.417, 1.673, 14.486], [-1.565, 4.093, 14.905], [-0.284, 1.69, 15.399], [-2.556, 0.364, 16.739], [-2.87, 3.123, 16.983], [-0.326, 4.23, 17.188], [-0.268, 1.651, 18.532], [-3.08, 1.474, 19.029], [-1.837, 4.354, 19.531]]}, "structure_relaxed_in_r2scan": {"lattice_angstrom": [[0.0, 5.448, 0.0], [-4.718, -2.724, 0.0], [1.638, -1.058, 35.524]], "species": ["Ir", "Ir", "Ir", "Zr", "Ir", "Zr", "N", "N", "N", "Ga", "Ga", "Ga", "N", "N", "N", "Al", "Al", "Al", "N", "N", "N", "Ga", "Ga", "Ga", "N", "N", "N", "Al", "Al", "Al", "N", "N", "N", "Ga", "Ga", "Ga", "N", "N", "N", "Al", "Al", "Al", "N", "N", "N", "Ga", "Ga", "Ga", "Al", "N", "N", "N", "Al", "Al", "N", "N", "Ga", "Ga", "Zr", "Ir", "Ir", "Ir", "Zr", "Ir", "Zr", "Ir", "Ir", "Ir", "Zr", "Ir", "Zr"], "cartesian_positions_angstrom": [[-1.09, 1.514, -14.838], [-1.383, 4.225, -14.693], [-3.467, 2.638, -14.34], [-3.622, 0.059, -12.93], [-1.427, 2.735, -12.479], [-0.543, 0.1, -12.47], [-3.13, 0.008, -10.69], [-1.572, 2.728, -10.417], [-0.019, 0.002, -10.41], [-3.151, 1.787, -9.882], [-4.683, -0.877, -9.855], [-1.621, -0.906, -9.818], [-3.142, 1.801, -7.896], [-4.699, -0.898, -7.879], [-1.592, -0.901, -7.868], [-4.713, 2.724, -7.334], [-1.572, 2.719, -7.324], [-3.149, 0.007, -7.286], [-3.145, 0.002, -5.401], [0.002, -0.0, -5.43], [-1.573, 2.723, -5.426], [-4.72, -0.911, -4.762], [-1.568, 4.539, -4.764], [-3.146, 1.821, -4.76], [-4.718, -0.908, -2.798], [-1.573, 4.54, -2.798], [-3.145, 1.816, -2.798], [-3.145, 0.0, -2.226], [0.0, 0.0, -2.226], [-1.573, 2.724, -2.226], [-3.145, 0.0, -0.334], [0.0, 0.0, -0.334], [-1.573, 2.724, -0.334], [-4.718, -0.908, 0.334], [-1.573, 4.54, 0.334], [-3.145, 1.816, 0.334], [-4.718, -0.908, 2.3], [-1.573, 4.54, 2.3], [-3.145, 1.816, 2.3], [-3.145, 0.0, 2.872], [0.0, 0.0, 2.872], [-1.573, 2.724, 2.872], [-3.145, -0.001, 4.768], [-0.002, -0.002, 4.768], [-1.572, 2.723, 4.768], [-4.717, -0.911, 5.427], [-1.574, 4.539, 5.43], [-3.147, 1.815, 5.428], [-1.573, 2.716, 7.927], [-3.144, 1.817, 7.394], [-4.72, -0.911, 7.394], [-1.578, -0.915, 7.401], [-3.153, 0.004, 7.991], [-4.718, 2.718, 7.991], [-4.747, 2.704, 9.844], [-3.197, -0.003, 9.846], [-1.664, -0.893, 10.63], [-4.799, -0.964, 10.638], [-3.401, 1.67, 11.19], [-1.293, 2.976, 12.479], [-0.9, 0.302, 12.888], [-3.454, -0.78, 12.934], [-3.399, 1.723, 14.297], [-1.602, 4.126, 14.791], [-0.252, 1.769, 15.244], [-2.594, 0.444, 16.58], [-2.944, 3.22, 16.871], [-0.364, 4.325, 17.031], [-0.317, 1.711, 18.371], [-3.09, 1.524, 18.877], [-1.878, 4.421, 19.37]]}}], "notes_on_the_results": {"notes": ["the search could add or remove atoms at the chemical potentials given, as if from a reservoir, and the interface energy includes what that gained; had the two crystals been their only source, with pure elements left over or the alloy's proportions shifted, the same cells would give 1.69 J/m², or less if those elements reacted in turn"]}, "run_times": ["structure search with the learned potential PET-MAD (71 atoms): 402 s on 16 vCPUs (AMD EPYC).", "r²SCAN relaxation in our DFT code (71 atoms): 376 s on 16 vCPUs (Intel Xeon).", "r²SCAN single point in our DFT code (71 atoms): 368 s on 16 vCPUs (Intel Xeon)."]}